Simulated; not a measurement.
{"formula": "Cs2NaPuAt6", "space_group": "Fm-3m", "property": "band gap", "method": {"name": "HSE06, without phonons or spin–orbit coupling", "program": "dft", "known_error": "We have no test on such magnets, and in our tests on four magnetic dioxides of actinides HSE06 missed the measured gap by 0.3 eV on average."}, "notes": ["The least direct gap is taken within one spin.", "HSE06 with spin–orbit coupling isn't set up here for magnets.", "Spin–orbit coupling, which is left out, splits a partly filled f shell, and may change this gap markedly.", "The remaining notes are on the crystal's structure and ground state.", "One compound that might be among its lowest competing phases, Na₂PuAt₆ (structure by analogy, space group P1, with 36 atoms in its primitive cell), went uncalculated, so the energy above the hull may be too low.", "Nearly all the compounds of At from which the hull is built are copies of like elements' compounds, so a missing competing phase is likelier than usual.", "Spin–orbit coupling, left out unless a result names it, is strong in At. In our r²SCAN tests it raised four astatides' formation energies by 0.2 eV per At atom, lowered KAtF₄'s by as much, and narrowed the astatides' gaps by up to 0.9 eV.", "A partly filled 5f shell has several states in r²SCAN, and a calculation can end in one that is up to 0.1 eV per atom above the lowest, with another gap and another ranking of the magnetic orders. In our tests, r²SCAN's volumes for metals with moments on plutonium ran from 6% too small to 10% too large.", "The ground state's moments on plutonium are the spins alone, without the orbital moments that spin–orbit coupling brings. The real moments on plutonium, and their order, may be quite different, and in many such metals they vanish.", "DFT can miss strong correlation in the 5f bands of plutonium, so the real states at the Fermi level may be quite different.", "The ground state's two gaps alone don't show whether spin–orbit coupling has inverted the bands.", "r²SCAN+rVV10 can give a metal moments that are too large, or that the real one lacks, and can choose the wrong order."], "caution": "Some of these results are doubtful; see the notes after them.", "structure": {"cell": {"a": 12.556}, "sites": [["Cs", "8c", 0.25, 0.25, 0.25], ["Na", "4a", 0, 0, 0], ["Pu", "4b", 0.5, 0.5, 0.5], ["At", "24e", 0.2494, 0, 0]], "relaxed_in": "r²SCAN+rVV10", "starting_structure": "a guess, made by putting other elements into another crystal's structure, with its cell estimated from like compounds, by learned potentials and a fit to DFT's volumes"}, "values": {"band_gap_eV": 2.53, "gap_type": "indirect", "valence_top_at": "Γ", "conduction_bottom_at": "X", "least_direct_gap_eV": 2.63, "least_direct_gap_at": "X", "band_gap_with_spin_orbit_eV": null}, "ground_state": {"method": "r²SCAN+rVV10", "program": "dft", "energy_above_hull_meV_per_atom": 52, "band_gap_eV": 0.0, "band_gap_with_spin_orbit_eV": 0.79, "magnetic_order": "ferromagnetic", "kind_of_order_is_decided_in_this_method": false}, "notes_on_the_results": {"notes": ["Both edges belong to the majority spin.", "HSE06's state is the lower of two that were found with the d or f orbitals filled differently, by 80 meV per atom.", "The structure was relaxed as a metal's, since r²SCAN+rVV10 leaves it no gap.", "The remaining notes are on the crystal's structure and ground state.", "The magnetic order is undecided, since an order that lay near or below parallel spins in rougher runs has no final run on this structure.", "A distortion to a lower symmetry strains the crystal by up to 1.4% and shifts atoms by up to 0.02 Å, which is averaged out in the structure that is given."]}, "run_times": {"this_property": ["HSE06 single point with band energies (10 atoms, 3×3×3 k-mesh, bands at 5 k-points, spin-polarised): 6.2 min on 16 vCPUs (Intel Xeon).", "HSE06 single point with band energies (10 atoms, 3×3×3 k-mesh, bands at 5 k-points, spin-polarised): 6.5 min on 32 vCPUs (Intel Xeon).", "PBEsol+U single point, 4 runs (10 atoms, 9 k-points, spin-polarised): 26 s to 2.5 min each on 4 vCPUs (Intel Xeon), summing to 4.3 min.", "PBEsol+U search for the lowest filling of the orbitals (10 atoms, 9 k-points, spin-polarised, light settings): 8.0 min on 4 vCPUs (Intel Xeon).", "Together these used 6.0 vCPU-hours."]}}